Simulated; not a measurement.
{"step": "Co(Cp)* → Co(cyclo[CCHCHCHCH])* + H*", "covered_by": "Co(Cp)*, 3 in the cell, or 2.0 a nm²", "abbreviations": {"Cp": "cyclopentadienyl, C5H5"}, "face": "CoSi₂(111)", "about": "Part of a network of reactions for the thermal atomic layer deposition of CoSi2 on itself. The slab was cut from the crystal at rev-vdW-DF2's lattice (a = 5.349 Å), and is 10.7 Å thick, with its lowest 50% of atoms held and Si outermost. In rev-vdW-DF2 it had the lowest surface energy of 18 endings of 9 low-index faces that aren't polar, each in its smallest cell, at chemical potentials midway between those of the film's equilibria with its two neighbouring solids. In rev-vdW-DF2's tests of this slab with Cl, CO and an adatom, a finer k-mesh than the energies' moved an energy of adsorption by up to 0.02 eV (1.6%), a wider cell (where the site was the same) by 0.01 eV (1.2%), and more held layers by 0.09 eV (7.5%), where the percentages are of those energies' mean size.", "method": "Plane-wave PAW DFT in our DFT code. rev-vdW-DF2 made the structures and vibrations, from starts that learned potentials proposed, and r²SCAN+rVV10, optB88-vdW and RPBE are single points on those structures. optB88-vdW is close kin to rev-vdW-DF2, so their agreement shows little. RPBE has no dispersion, so it binds large fragments too weakly, to the slab and to each other. A star marks what is adsorbed. Energies are electronic, with no zero-point energy unless they say so. PET-MAD ran with D3 dispersion. The slab is Co48Si96, with its lowest 72 atoms held, in a cell of 1.49 nm² by 30 Å, with a dipole correction. Its k-mesh is 2×2 shifted for structures and 3×3 shifted for energies, which are extrapolated from a Gaussian smearing of 0.2 eV. Each energy had a search for lower electronic states. rev-vdW-DF2's also tested for a magnet, and the other methods have spin only where it found one. In a bond or a structure the slab's atoms are marked (s) and the layer's (l), and z is from the slab's highest atom under the layer alone. Atoms count as bonded within 1.22 times the sum of their covalent radii plus 0.1 Å, and hollows of different stacking aren't told apart. Wavenumbers are with the slab held still, so by the reduced mass the stretch of a bond to one of its atoms is too low, by up to about half where that atom is much the lighter. The layer is held still too, so the stretch of a heavy atom's bond to one of its light atoms can be several times too low. The layer's copies are spectators, and whatever the equation names is added to them. Every structure has that same count, which stay whole on the slab but are arranged anew, and its energy is taken against the layer alone, as its own search arranged it, which needn't be the lowest way. What is added can squeeze the spectators into the rest of a small cell, which can cost more than on a wide face at this coverage. Only a metal atom that is added, bare or in a complex, may bond to spectators, and not if one of its ligands is their like. Any other bond to one counts as another species, and so as another step. Whether such a layer would form, or last at a process's temperature, isn't tested here. Each reactant and product is at its lowest found, in a cell of its own with the whole layer.", "the_layer_alone_in_rev-vdW-DF2": {"copies_by_their_bonds": {"Co to 3 Co and 4 Si": 3}}, "search": "The learned potential PET-MAD began 18 scans and 40 guesses with the bonds half made, tried tops in 112 further arrangements of the spectators, and refined the lowest. DFT tried 2 of its lowest paths, and a lower one may exist. Moves between sites, of the spectators too, are taken to be faster than the step.", "known_errors": ["Against 15 barriers of small molecules on Ru, Rh, Ir and NiAl, derived from measurements (three are those of functionals that match molecular beams, one of them RPBE), the mean absolute error was 0.41 eV (46% of the mean size) in rev-vdW-DF2, 0.50 (55%) in r²SCAN+rVV10, 0.35 (39%) in optB88-vdW and 0.16 (18%) in RPBE. On average rev-vdW-DF2 put the 7 from the gas 0.56 eV (77%) too low, the 5 splittings on the surface 0.29 eV (31%) too low and the 3 recombinations 0.28 eV (22%) too high. In rev-vdW-DF2, 29 differences between them of over 0.2 eV (0.87 on average) were 58% off, and 86% had the right sign. So rev-vdW-DF2 missed our pass mark (0.2 eV and 25%, with differences under 50% off and 85% right in sign). RPBE met it. Trends between faces are barely tested. No measured case had a halogen, a precursor or a large ligand, or was on Mo or a silicide.", "In all 26 whole reactions that were checked against tabulated enthalpies (of metal halides, carbonyls and RuO₄), all four methods put the way from the gaseous precursor to the film too far uphill, by a mean 1.6 to 1.9 eV a molecule (47% to 57% of the mean size). Their spread doesn't show this error, and how it's shared among the steps is unknown.", "That check is of clean faces. Among spectators only two values were checked, water's binding among O on Ru and CO's barrier to burning among O on Rh (with 0.44 of a layer, against the measured 0.5), and the mean absolute error was 0.18 eV (20% of the mean size) in rev-vdW-DF2, 0.33 (37%) in r²SCAN+rVV10, 0.18 (21%) in optB88-vdW and 0.27 (30%) in RPBE. These are too few for a pass.", "A lower arrangement may exist. A fragment that is no step's reactant has seldom had such a start.", "Of 161 random states and tops on covered faces, a search twice as long from another seed found one lower by over 0.1 eV for 29 (18%), by 1.12 eV at most, and only a higher one for 25. It found one for 1 of the 2 that had none.", "In 14 random cases with no spin in the narrower cells, VASP's r²SCAN+rVV10 gave the saddles' heights over their two ends within 0.008 eV of this program's on average (1.0% of their mean size), and 0.04 eV at worst."], "outcome": "On the lowest proposed path DFT couldn't converge this step's saddle, so the barrier is only an estimate, which may be too high or too low. The top is no stationary point: DFT relaxed it with its reacting coordinates held where PET-MAD's path was highest, and with springs on any other bond within the adsorbate that was about to part. ", "top_above_the_reactants_eV": {"clean": {"rev-vdW-DF2": 1.92, "r²SCAN+rVV10": 1.92, "optB88-vdW": 2.02, "RPBE": 2.02}}, "top_above_the_products_eV": {"clean": {"rev-vdW-DF2": 1.43, "r²SCAN+rVV10": 1.51, "optB88-vdW": 1.48, "RPBE": 1.42}}, "reaction_energy_eV": {"covered": {"rev-vdW-DF2": 0.4, "r²SCAN+rVV10": 0.28, "optB88-vdW": 0.46, "RPBE": 0.52, "range": "0.24 eV, 58% of their mean size (0.18 eV without RPBE)", "signs": "agree"}, "clean": {"rev-vdW-DF2": 0.49, "r²SCAN+rVV10": 0.41, "optB88-vdW": 0.54, "RPBE": 0.61}}, "in_rev-vdW-DF2": {"apart": {"Co(Cp)*": "Co to 3 Co and 4 Si", "Co(cyclo[CCHCHCHCH])*": "Co to 3 Co and 4 Si; C to 1 Si", "H*": "H to 1 Co and 1 Si"}, "at_the_top": {"bonds_to_the_slab_Å": {"Co1–Si(s)": [2.22, 2.23, 2.29, 2.38], "Co1–Co(s)": [2.46, 2.58, 2.64], "C8–Si(s)": [2.13], "C10–Si(s)": [2.2]}, "own_bonds_Å": {"C2–C4": 1.43, "C4–C6": 1.38, "C6–C8": 1.44, "Co1–C10": 1.88, "C2–C10": 1.46, "C8–C10": 1.47, "Co1–H11": 1.51}, "bader_charge_e": -1.04, "bader_charges_e": {"Co1": -0.18, "C2": -0.13, "C4": -0.04, "C6": -0.04, "C8": -0.34, "C10": -0.3}, "work_function_eV": {"the_layer_alone": 3.47, "with_it": 3.65}, "wavenumbers_cm-1": "704i 53 102 151 160 187 224 282 285 366 414 575 580 697 719 764 808 827 866 986 1007 1043 1087 1115 1247 1276 1362 1450 1861 3076 3084 3101 3118", "to_the_nearest_spectators_Å": ["H9–H(l) 2.06", "H5–H(l) 2.97", "Co1–Co(l) 3.95"]}}, "notes": ["Some of the clean face's values are from a cell of another width.", "The two faces' tops are bound in unlike ways, so their difference includes a change of path."], "run_times": ["a search for a fragment's layers with the learned potential PET-MAD (232 atoms): 5,628 s on 16 vCPUs (AMD EPYC).", "anneals by molecular dynamics, and relaxations with a learned potential, and not DFT (177 atoms): 134 s on one shared H100.", "relaxations with a learned potential, and not DFT (177 atoms): 2 s on one shared H100.", "rev-vdW-DF2 relaxation of a slab in our DFT code, 4 runs (177 atoms): 290 to 599 s each on 16 vCPUs (AMD EPYC).", "rev-vdW-DF2 single point on a slab in our DFT code, with a search for lower electronic states, 3 runs (177 to 188 atoms): 96 to 917 s each on 16 vCPUs (AMD EPYC).", "a search for a fragment's poses with the learned potential PET-MAD (155 atoms): 1,678 s on 16 vCPUs (Intel Xeon).", "a search for a step's saddles with the learned potential PET-MAD, 2 runs (155 to 188 atoms): 2,842 to 3,832 s each on 16 vCPUs (AMD EPYC, Intel Xeon).", "a search for a fragment's poses among spectators with the learned potential PET-MAD (188 atoms): 1,042 s on 16 vCPUs (AMD EPYC).", "rev-vdW-DF2 search for a saddle and its ends in our DFT code, with the learned potential PET-MAD choosing the steps (188 atoms): 4,254 s on 16 vCPUs (Intel Xeon).", "r²SCAN+rVV10 single point on a slab in our DFT code, with a search for lower electronic states, 2 runs (177 to 188 atoms): 376 to 455 s each on 16 vCPUs (AMD EPYC).", "optB88-vdW single point on a slab in our DFT code, with a search for lower electronic states, 2 runs (177 to 188 atoms): 113 to 115 s each on 16 vCPUs (AMD EPYC).", "RPBE single point on a slab in our DFT code, with a search for lower electronic states, 2 runs (177 to 188 atoms): 97 to 108 s each on 16 vCPUs (AMD EPYC, Intel Xeon).", "rev-vdW-DF2 force constants of an adsorbate by finite differences in our DFT code, 2 runs (188 atoms): 937 to 1,564 s each on 16 vCPUs (AMD EPYC)."]}